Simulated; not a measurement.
{"formula": "MgMoB4", "space_group": "Immm", "property": "Bader charges", "method": {"name": "r²SCAN, with Bader's analysis of the density", "program": "our DFT code", "known_error": "In our tests on over 100 crystals, our DFT code's and VASP's mean charges of an element differed by 0.01 e in the median, and by about 0.3 e at most, in perchlorates, where our DFT code's match a calculation with all the electrons."}, "notes": ["A Bader charge is not an oxidation state: in a salt it's usually smaller, and in an alloy it also counts how the atoms share the space.", "Our own script averages the atoms' charges, and gives any maximum of the density on a bond between two like atoms of a non-metal or metalloid to those atoms.", "Electrons between the atoms, as in an electride, count as an atom's unless the density has a maximum there."], "structure": {"cell": {"a": 3.025, "b": 5.269, "c": 6.644}, "sites": [["Mg", "2a", 0, 0, 0], ["Mo", "2c", 0.5, 0.5, 0], ["B", "8l", 0, 0.3381, 0.2519]], "relaxed_in": "r²SCAN", "starting_structure": "a calculated one from the Open Quantum Materials Database"}, "values": {"mean_charges_e": {"Mg": 1.69, "Mo": 1.0, "B": -0.67}, "mean_basin_volumes_Å3": {"Mg": 4.5, "Mo": 12.7, "B": 8.9}}, "ground_state": {"method": "r²SCAN", "program": "our DFT code", "energy_above_hull_meV_per_atom": 0, "magnetic_order": "none"}, "run_times": {"this_property": ["Our DFT code, r²SCAN single point with Bader charges (6 atoms, 1,728 k-points): 15 s on 4 vCPUs (AMD EPYC)."]}}